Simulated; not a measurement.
{"subject": "SiGe with Bi on 6.25% of the Ge sites (1.5×10²¹ cm⁻³)", "series": ["Dopants on 6.25% of the Ge sites of SiGe (1.5×10²¹ cm⁻³)", "Bi on Ge in SiGe"], "host": {"name": "SiGe", "space_group": "F-43m", "conventional_vectors_ang": {"a": [5.547, 0.0, 0.0], "b": [0.0, 5.547, 0.0], "c": [0.0, 0.0, 5.547]}, "about": "Its lattice was relaxed beforehand in our DFT code, with r²SCAN. It's an ordered model of an alloy whose real crystals are usually disordered.", "conduction_edge_at": "0.83 of the way from Γ to X", "valence_edge_at": "Γ"}, "cell": {"about": "One neutral dopant in a periodic cell with the undoped lattice, so the dopants form an ordered array, all of them substitutional, with no pairs, clusters or compensating defects. It doesn't show whether so much can be dissolved, or how much of it would be active in a real sample. In particular, one neutral dopant can't form a negative DX centre by taking another's electron.", "formula": "Ge15Si16Bi", "nearest_dopants_apart_ang": 9.6, "vectors_ang": [[-5.547, 5.547, 5.547], [5.547, -5.547, 5.547], [5.547, 5.547, -5.547]]}, "structure": {"method": "r²SCAN in VASP 6.6.1 (our patched build), on a k-mesh of 3×3×3, through Γ, with our own optimiser. PBEsol first relaxed 6 starts with no symmetry in a cell of 64 atoms: the dopant on its site, with its neighbours moved out or in, with a bond broken in either of two ways, and shaken. r²SCAN then relaxed the lowest few there, each with the symmetry that it nearly had, and the best once more with no symmetry and a bond stretched. The lowest, and up to three others that might be lower at this concentration, were then relaxed in this cell. A form with less symmetry is taken only if it's lower by about 0.03 eV. In r²SCAN, a dopant whose valence differs from the replaced atom's began with a moment, and unless one is given lost it, or was lower without it. A hybrid's own relaxation, which wasn't run, might trap a carrier that this leaves free.", "site": "Ge site, beside 4 Si", "point_group": "-43m", "keeps_the_site's_symmetry": true, "dopant's_move_ang": 0.0, "bonds_ang": ["Si 2.637", "Si 2.637", "Si 2.637", "Si 2.637"], "the_replaced_atom's_bonds_ang": ["Si 2.402", "Si 2.402", "Si 2.402", "Si 2.402"], "atoms_near_the_dopant_ang": ["Bi 0.000 0.000 0.000", "Si 1.522 -1.522 -1.522", "Si -1.522 -1.522 1.522", "Si -1.522 1.522 -1.522", "Si 1.522 1.522 1.522", "Ge 0.013 -2.806 2.806", "Ge 0.013 2.806 -2.806", "Ge -2.806 0.013 2.806", "Ge 2.806 2.806 -0.013", "Ge 2.806 -0.013 2.806", "Ge -2.806 2.806 0.013", "Ge -0.013 2.806 2.806", "Ge -0.013 -2.806 -2.806", "Ge 2.806 0.013 -2.806", "Ge 2.806 -2.806 0.013", "Ge -2.806 -0.013 -2.806", "Ge -2.806 -2.806 -0.013"]}, "lattice_strain": {"method": "r²SCAN in VASP 6.6.1 (our patched build): the doped cell's stress, less the undoped cell's and corrected for the plane waves' cutoff and the forces left on its atoms, over the host's stiffness. This is the strain that would free the cell, to first order, averaged over the dopant's orientations. It includes the free carriers' own effect. The bands below are at the undoped lattice, and the gap's further change is the undoped host's under this strain, in r²SCAN.", "known_error": "Against measured lattices, for 17 dopants in Si, Ge, diamond, GaAs, GaSb and two oxides, the median error in the strain over the dopants' density was 0.25 Å³, or 9%, with every sign right, which passed our check. In those oxides, Nb's in SrTiO₃ was 1% too large, and Sn's in In₂O₃ 37% too small. It has no layered host. ", "mean_linear_strain_percent": 0.656, "linear_strain_over_the_dopants'_density_ang3": 4.48, "gap's_further_change_eV": 0.03}, "bands": {"method": "Each method is a self-consistent run in VASP 6.6.1 (our patched build) on the structure above, with a Gaussian smearing of 0.08 eV and no spin–orbit coupling. Our own script unfolds its orbitals by projecting them on the host's Bloch states. A doped cell's band edge is where most of the weight of the host's edge state has gone, so the dopant's own states may lie in the gap beyond it. Where the dopant splits degenerate states, an edge or valley is the mean of those that fold onto one k-point of the cell. Changes are from the same cell with no dopant, and an edge's own shift is against the mean potential at the cores of the host's atoms beyond the dopant's neighbours. A share on an atom is that of the weight within all the atoms' spheres. Carriers count as free where over half of their orbital (or 35%, if that gives a whole number of them) lies on the host's few states nearest the edge, or nearly all on its nearest dozen, and the edge itself holds some. Two filled orbitals that share one such state evenly count as one. The plane waves reach 330 eV, with the PAW files Bi_d_GW, Ge_GW and Si_GW. The undoped host's Fermi surface for that many carriers comes from fine k-meshes of its primitive cell, in the same method, at 0 K, and gives the rigid bands' values. The unfolded band's shift and slope at 4 pairs of k-points then give the values with the dopant, and those with the same carriers in a uniform background in its place. Those points lie away from the array's Bragg planes, on HSE06's surface for the nearest of 0.5, 1, 2 or 3 carriers in the cell. An ordered array also slows an orbital just by mixing in the host's states that it folds nearby, as a random alloy wouldn't. So the slope is divided by that which the same mixture of up to 14 of the nearest would have in the rigid bands. The Fermi level and the edges keep the array's repulsion between those states, except among nearly level ones, whose mean is taken. The optical mass is ne²/ε₀ωp², with ωp unscreened, so a measured plasma edge lies lower by about √ε∞. It has no enhancement by phonons. None of these functionals has the carriers' dynamical screening, which narrows a real doped crystal's gap, and only the hybrid has part of their exchange. The array folds host states near the conduction edge onto each other, and the dopant's self-consistent potential mixes them. The scattering potential is the root-mean-square matrix element between those that first become nearly level, about 0.07 eV from the edge and 1.13 Å⁻¹ apart, times the cell's volume. Where a second band is nearly level at the same wavevector, the mean includes the element with it too, which may be zero by symmetry. In the Born approximation the rate of scattering between them goes as its square. It isn't a mobility, and says nothing of scattering between other states. It's left out where the dopant mixes them strongly with further levels.", "known_error": "The masses missed our check against measured plasma energies: for 10 pairs of host and dopant, HSE06's median error was 32%, and the meta-GGAs' 19 to 34%. In HSE06, Mo in In₂O₃ got no mass, and counts as a miss. P in Ge was within 1%, Sn in In₂O₃ about 10% too light, C in GaAs 45% too heavy, and Nb in SrTiO₃ 65% too light. Two labs' masses for Al in ZnO themselves differ by a factor of 1.8. The rise of the absorption edge, or of the Fermi level over the valence edge, missed our check: for 10 donors in oxides and GaN, HSE06's was always above the measured one, by a median of 0.24 eV, or 82%, and the meta-GGAs' by 0.23 to 0.29 eV. It had the right order in 39 of the 41 pairs of one lab's samples that differ by over 0.05 eV. The gap's narrowing by carriers missed our check: for Si in β-Ga₂O₃ and Zn in GaAs, HSE06 gave only about 12% of that inferred from measurements, and the meta-GGAs about 5%. In our tests on F in ZnO and Al in Si, a cutoff of 620 eV with finer grids moved the meta-GGAs' change of gap, Fermi level and mass by at most 1%. For Al in 54 atoms of Si, a finer k-mesh moved HSE06's by 3%, 1% and under 1%. The array's shape matters. For 147 dopants in two shapes of cell, scaled to one concentration, r²SCAN's change of gap differed by a median of 0.012 eV (28% of it), and for one in ten by over 0.04 eV, or more than its own size. Between two shapes of cell, for 120 donors and acceptors in r²SCAN, the dopant's effect on the Fermi level differed by a median of 0.006 eV (2% of its depth), and for one in ten by over 0.04 eV (9%). Its effect on the mass differed by under 4% of the mass for nine in ten. ", "HSE06, a screened hybrid": {"k_mesh": "2×2×2, shifted off Γ", "spin": "It was run without spin.", "outcome": "Each dopant gives 1 free electron to the host's conduction band, or 1.5×10²¹ cm⁻³.", "undoped_gap_eV": 1.091, "gap_change_eV": -0.149, "conduction_edge": {"shift_eV": -0.2, "weight_kept_percent": 87, "on_the_dopant_percent": 9.6, "split_between": [{"shift_eV": -0.2, "weight_percent": 87}, {"shift_eV": 0.355, "weight_percent": 10}]}, "valence_edge": {"shift_eV": -0.051, "weight_kept_percent": 98, "on_the_dopant_percent": 5.1}, "next_valleys": [{"band": "conduction", "at": "L", "from_the_edge_when_undoped_eV": 0.426, "change_eV": 0.072}], "free_electrons": {"with_the_dopant": {"fermi_level_above_the_conduction_edge_eV": 0.384, "fermi_level_above_the_valence_edge_eV": 1.325, "optical_mass_in_electron_masses": 0.366, "unscreened_plasma_energy_eV": 2.35}, "undoped_in_a_uniform_background": {"gap_change_eV": -0.057, "fermi_level_above_the_conduction_edge_eV": 0.376, "optical_mass_in_electron_masses": 0.372, "unscreened_plasma_energy_eV": 2.33}, "undoped_with_rigid_bands": {"fermi_level_above_the_conduction_edge_eV": 0.37, "optical_mass_in_electron_masses": 0.378, "unscreened_plasma_energy_eV": 2.31, "states_at_the_fermi_level_per_eV_cm3": 6.8e+21}}, "band_at_the_fermi_surface": {"slope_over_the_undoped_band's": 1.03, "at_each_pair_of_k_points": [1.1, 1.03, 1.02, 1.02], "with_only_the_seven_nearest_put_down_to_the_array": 1.02, "with_the_array's_own_slowing": 0.94, "weight_kept_percent": 82, "on_the_dopant_percent": 9.6, "mostly_in_its_shell": "s", "on_the_replaced_atom_when_undoped_percent": 3.3}, "scattering_potential_for_electrons_eV_ang3": 120.0, "notes": ["The dopant's effect on the Fermi level's depth is uncertain, as another method's note shows."]}, "r²SCAN, a meta-GGA": {"k_mesh": "6×6×6, shifted off Γ", "spin": "It was run without spin.", "outcome": "Each dopant gives 1 free electron to the host's conduction band, or 1.5×10²¹ cm⁻³.", "undoped_gap_eV": 0.774, "gap_change_eV": -0.1, "conduction_edge": {"shift_eV": -0.15, "weight_kept_percent": 87, "on_the_dopant_percent": 9.1, "split_between": [{"shift_eV": -0.15, "weight_percent": 87}, {"shift_eV": 0.375, "weight_percent": 10}]}, "valence_edge": {"shift_eV": -0.051, "weight_kept_percent": 98, "on_the_dopant_percent": 5.1}, "next_valleys": [{"band": "conduction", "at": "L", "from_the_edge_when_undoped_eV": 0.421, "change_eV": 0.037}], "free_electrons": {"with_the_dopant": {"fermi_level_above_the_conduction_edge_eV": 0.366, "fermi_level_above_the_valence_edge_eV": 1.04, "optical_mass_in_electron_masses": 0.385, "unscreened_plasma_energy_eV": 2.29}, "undoped_in_a_uniform_background": {"gap_change_eV": -0.017, "fermi_level_above_the_conduction_edge_eV": 0.361, "optical_mass_in_electron_masses": 0.39, "unscreened_plasma_energy_eV": 2.28}, "undoped_with_rigid_bands": {"fermi_level_above_the_conduction_edge_eV": 0.359, "optical_mass_in_electron_masses": 0.391, "unscreened_plasma_energy_eV": 2.27, "states_at_the_fermi_level_per_eV_cm3": 6.9e+21}, "rigid_bands'_change_with_spin_orbit_coupling": {"fermi_level's_depth_eV": 0.0, "optical_mass_percent": 0}}, "band_at_the_fermi_surface": {"slope_over_the_undoped_band's": 1.02, "at_each_pair_of_k_points": [1.06, 1.01, 1.01, 1.01], "with_only_the_seven_nearest_put_down_to_the_array": 1.0, "with_the_array's_own_slowing": 0.93, "weight_kept_percent": 83, "on_the_dopant_percent": 9.1, "mostly_in_its_shell": "s", "on_the_replaced_atom_when_undoped_percent": 3.2}, "scattering_potential_for_electrons_eV_ang3": 110.0, "notes": ["The dopant's effect on the Fermi level's depth is uncertain, as another method's note shows."]}, "TASK, a meta-GGA made for band gaps": {"k_mesh": "6×6×6, shifted off Γ", "spin": "It was run without spin.", "outcome": "Each dopant gives 1 free electron to the host's conduction band, or 1.5×10²¹ cm⁻³.", "undoped_gap_eV": 1.105, "gap_change_eV": -0.173, "conduction_edge": {"shift_eV": -0.225, "weight_kept_percent": 80, "on_the_dopant_percent": 10.0, "split_between": [{"shift_eV": -0.225, "weight_percent": 79}, {"shift_eV": 0.345, "weight_percent": 18}]}, "valence_edge": {"shift_eV": -0.052, "weight_kept_percent": 99, "on_the_dopant_percent": 5.2}, "next_valleys": [{"band": "conduction", "at": "L", "from_the_edge_when_undoped_eV": 0.541, "change_eV": 0.088}], "free_electrons": {"with_the_dopant": {"fermi_level_above_the_conduction_edge_eV": 0.391, "fermi_level_above_the_valence_edge_eV": 1.323, "optical_mass_in_electron_masses": 0.37, "unscreened_plasma_energy_eV": 2.34}, "undoped_in_a_uniform_background": {"gap_change_eV": -0.048, "fermi_level_above_the_conduction_edge_eV": 0.376, "optical_mass_in_electron_masses": 0.378, "unscreened_plasma_energy_eV": 2.31}, "undoped_with_rigid_bands": {"fermi_level_above_the_conduction_edge_eV": 0.369, "optical_mass_in_electron_masses": 0.381, "unscreened_plasma_energy_eV": 2.3, "states_at_the_fermi_level_per_eV_cm3": 6.4e+21}}, "band_at_the_fermi_surface": {"slope_over_the_undoped_band's": 1.03, "at_each_pair_of_k_points": [1.11, 1.03, 1.01, 1.01], "with_only_the_seven_nearest_put_down_to_the_array": 1.0, "with_the_array's_own_slowing": 0.9, "weight_kept_percent": 76, "on_the_dopant_percent": 10.0, "mostly_in_its_shell": "s", "on_the_replaced_atom_when_undoped_percent": 3.2}, "scattering_potential_for_electrons_eV_ang3": 140.0, "notes": ["The dopant's effect on the Fermi level's depth is uncertain. Against the uniform background it's +0.01 eV by the sampled k-points, but +0.05 eV by the two cells' own k-meshes, of a depth of 0.39 eV."]}, "LAK, a meta-GGA made for gaps and bonding": {"k_mesh": "6×6×6, shifted off Γ", "spin": "It was run without spin.", "outcome": "Each dopant gives 1 free electron to the host's conduction band, or 1.5×10²¹ cm⁻³.", "undoped_gap_eV": 1.112, "gap_change_eV": -0.12, "conduction_edge": {"shift_eV": -0.167, "weight_kept_percent": 84, "on_the_dopant_percent": 10.0, "split_between": [{"shift_eV": -0.167, "weight_percent": 84}, {"shift_eV": 0.346, "weight_percent": 13}]}, "valence_edge": {"shift_eV": -0.047, "weight_kept_percent": 98, "on_the_dopant_percent": 5.2}, "next_valleys": [{"band": "conduction", "at": "L", "from_the_edge_when_undoped_eV": 0.45, "change_eV": 0.04}], "free_electrons": {"with_the_dopant": {"fermi_level_above_the_conduction_edge_eV": 0.352, "fermi_level_above_the_valence_edge_eV": 1.344, "optical_mass_in_electron_masses": 0.398, "unscreened_plasma_energy_eV": 2.25}, "undoped_in_a_uniform_background": {"gap_change_eV": -0.008, "fermi_level_above_the_conduction_edge_eV": 0.348, "optical_mass_in_electron_masses": 0.404, "unscreened_plasma_energy_eV": 2.24}, "undoped_with_rigid_bands": {"fermi_level_above_the_conduction_edge_eV": 0.348, "optical_mass_in_electron_masses": 0.404, "unscreened_plasma_energy_eV": 2.24, "states_at_the_fermi_level_per_eV_cm3": 7e+21}}, "band_at_the_fermi_surface": {"slope_over_the_undoped_band's": 1.01, "at_each_pair_of_k_points": [1.07, 1.01, 1.0, 1.0], "with_only_the_seven_nearest_put_down_to_the_array": 0.98, "with_the_array's_own_slowing": 0.89, "weight_kept_percent": 78, "on_the_dopant_percent": 11.0, "mostly_in_its_shell": "s", "on_the_replaced_atom_when_undoped_percent": 3.3}, "scattering_potential_for_electrons_eV_ang3": 120.0, "notes": ["The dopant's effect on the Fermi level's depth is uncertain, as another method's note shows."]}, "agreement": "The methods agree on the number of free carriers. At the undoped lattice the gap narrows in HSE06, r²SCAN, TASK and LAK. Against the rigid bands', the optical mass changes by no more than 8% in HSE06, r²SCAN, TASK and LAK."}, "run_times": ["PBEsol relaxation of a doped cell in VASP, 6 runs (64 atoms): 140 to 347 s each on 8 vCPUs (AMD EPYC, Intel Xeon).", "r²SCAN relaxation of a doped cell in VASP (64 atoms): 328 s on 16 vCPUs (AMD EPYC).", "r²SCAN relaxation of a doped cell in VASP (64 atoms): 1,310 s on 32 vCPUs (AMD EPYC).", "r²SCAN relaxation of a doped cell in VASP (32 atoms): 405 s on 8 vCPUs (AMD EPYC).", "r²SCAN bands of the doped cell in VASP (32 atoms): 549 s on 8 vCPUs (AMD EPYC).", "r²SCAN stress of the doped cell in VASP (32 atoms): 490 s on 8 vCPUs (AMD EPYC).", "r²SCAN stress of the undoped cell in VASP (32 atoms): 295 s on 8 vCPUs (AMD EPYC).", "r²SCAN bands of the undoped cell in VASP (32 atoms): 483 s on 8 vCPUs (AMD EPYC).", "r²SCAN bands of the undoped cell with carriers in a uniform background in VASP (32 atoms): 500 s on 8 vCPUs (AMD EPYC).", "TASK bands of the doped cell in VASP (32 atoms): 561 s on 8 vCPUs (AMD EPYC).", "TASK bands of the undoped cell in VASP (32 atoms): 493 s on 8 vCPUs (AMD EPYC).", "TASK bands of the undoped cell with carriers in a uniform background in VASP (32 atoms): 432 s on 8 vCPUs (AMD EPYC).", "LAK bands of the doped cell in VASP (32 atoms): 599 s on 8 vCPUs (AMD EPYC).", "LAK bands of the undoped cell in VASP (32 atoms): 402 s on 8 vCPUs (AMD EPYC).", "LAK bands of the undoped cell with carriers in a uniform background in VASP (32 atoms): 445 s on 8 vCPUs (AMD EPYC).", "HSE06 bands of the doped cell in VASP (32 atoms): 873 s on 16 vCPUs (AMD EPYC).", "HSE06 bands of the undoped cell in VASP (32 atoms): 467 s on 16 vCPUs (Intel Xeon).", "HSE06 bands of the undoped cell with carriers in a uniform background in VASP (32 atoms): 527 s on 16 vCPUs (AMD EPYC)."]}